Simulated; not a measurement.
{"formula": "BaRh", "space_group": "Pnma", "property": "optical response and colour of a metal", "method": {"name": "r²SCAN", "program": "dft", "known_error": "In our tests on 21 metals, its reflectance near 633 nm missed the measured one by 4 percentage points in the median, but by 19 to 28 in copper, TiN and AuAl₂, and in an earlier test by 38 in VN."}, "notes": ["The spectrum is that of independent particles, without local fields or spin–orbit coupling. The free electrons' damping isn't calculated, but taken as 0.1 eV. The transitions between bands are smeared by 0.1 eV, and their lifetimes, which would smooth peaks and dips, are left out.", "A reflectance is a flat surface's at normal incidence, and the colour is that of its mirror reflection in daylight. They and ε are means over polarisations. The film is free-standing and has that mean ε, and the sunlight is AM1.5G. The sphere is far smaller than the wavelength, and a value for a range is a mean over photon energy. The dip is the lowest clear local minimum from 390 to 750 nm, and its place is only rough.", "The lowest plasmon is taken as the first energy at which ε₁ rises through zero with an ε₂ under 2, or under 5 if that zero is sharp. The strongest peak of energy loss can lie far higher. Over 8 eV ε₁ often grazes zero, so the plasmon can be many eV wide, and another zero could have counted. Its energy hasn't been tested against measurement."], "structure": {"cell": {"a": 8.886, "b": 4.67, "c": 5.803}, "sites": [["Ba", "4c", 0.177, 0.25, 0.0691], ["Rh", "4c", 0.0186, 0.25, 0.555]], "relaxed_in": "r²SCAN", "starting_structure": "a calculated one from the Alexandria database"}, "values": {"unscreened_plasma_energy_of_free_electrons_eV": 1.82, "least_unscreened_plasma_energy_over_polarisations_eV": 0.7, "polarisation_of_plasmon_and_onset": "along b", "lowest_plasmon_eV": 8.34, "interband_onset_eV": null, "reflectance_percent": {"450 nm": 48, "550 nm": 52, "633 nm": 52, "650 nm": 52}, "permittivity_at_633_nm": {"ε1": 4.6, "ε2": 20}, "dip_in_reflectance": {"wavelength_nm": 460, "reflectance_percent": 48}, "interband_ε2": {"0.5 eV": 50, "0.75 eV": 23, "1 eV": 11, "1.25 eV": 14, "1.5 eV": 19, "2 eV": 19, "3 eV": 13, "5 eV": 4.3}, "colour_CIELAB": {"L*": 77, "a*": 0, "b*": 3, "C*": 3}, "sunlight_absorbed_by_an_opaque_piece_percent": 50, "daylight_through_a_10_nm_film_percent": 27, "width_of_hyperbolic_range_eV": 0.21, "absorption_of_a_small_sphere_in_water_um2_per_um3": {"400 to 700 nm": 14, "700 to 1350 nm": 4.1}, "mean_interband_ε2_from_800_to_2500_nm": 21}, "ground_state": {"method": "r²SCAN", "program": "dft", "energy_above_hull_meV_per_atom": 0, "magnetic_order": "none"}, "notes_on_the_results": {"notes": ["The free electrons' plasma energy is 1.82 eV (1.0 along a, 2.9 along b and 0.7 along c). The plasmon is given for light polarised along b, where the crystal conducts best. That polarisation's ε₁ first rises through zero at 0.39 eV, but with an ε₂ of 127 that is too damped to count as a plasmon. The lowest zero that is sharp, or has little loss, is the plasmon at 8.34 eV.", "Up to 8 eV, the mean ε₂ of the transitions between bands has a local peak of 20 at 1.9 eV. For light polarised along b, the ε₂ of the transitions between bands is already over 1 at 0.3 eV, the lowest energy that is looked at, so no onset is given. A clear window, in which it stays under 1 just above the plasmon, is looked for only where the plasmon lies under 5 eV.", "At 633 nm, by axis, ε is 9.9 + 15i along a, −11 + 26i along b and 15 + 18i along c. Depending on the polarisation, it reflects 44% along a, 67% along b and 47% along c, a contrast of 23 points.", "The absorption of a small sphere of it in water has no strong, clear peak between 0.5 and 5 eV, but rises to 119 μm² per μm³ by 5 eV. The sphere's plasmon needs ε₁ near −3.5 and a small ε₂.", "From 0.74 eV to 0.95 eV the crystal is hyperbolic: ε₁ is negative for one polarisation and positive for another, and in both larger in size than ε₂. The loss matters least at 0.86 eV, where ε is 15 + 12i along a, −31 + 24i along b and 11 + 9.2i along c. Its lower end is set by the negative ε₁, and just beyond it ε is −52 + 53i along b. Its upper end is set by the negative ε₁, and just beyond it ε is −16 + 16i along b."]}, "run_times": {"this_property": ["r²SCAN single point with independent-particle optics (8 atoms, 252 k-points, 126-point k-mesh for the optics, 162 bands, k·p interpolation between the k-points): 3.1 min on 4 vCPUs (Intel Xeon)."]}}